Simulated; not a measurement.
{"material": "amorphous Hf₄₄Y₃₅Ti₂₁ oxide", "nominal_atomic_percent": {"Hf": 15.58, "O": 64.6, "Ti": 7.43, "Y": 12.39}, "how_its_cells_were_made": "The learned potential PET-MAD-S 1.6 cooled 6 melts of about 98 atoms (starting temperature 3900 to 4500 K) at 86 to 99 K/ps, with its pressure corrected to DFT's, to 45% of their starting temperature, and then to 300 K in a few ps. VASP, in r²SCAN+rVV10 without spin, then relaxed each glass's atoms and volume at 0 K. Springs kept the hot anions from pairing. So fast a quench leaves more disorder than a real glass has, and the composition may really crystallise or unmix.", "cell": "Number 4 of 6. One cell's values scatter about the glass's.", "atoms_in_the_cell": {"Hf": 15, "O": 62, "Ti": 7, "Y": 12}, "structure": {"method": "A learned potential's quench, last relaxed in r²SCAN+rVV10 by our DFT code.", "cubic_cell_side_angstrom": 10.615, "positions_angstrom": {"Hf": [[7.29, 4.67, 4.22], [2.93, 7.24, 3.13], [6.3, 8.76, 4.76], [0.34, 9.15, 8.57], [5.1, 1.46, 7.18], [8.58, 1.39, 4.11], [6.6, 8.88, 8.7], [0.44, 4.61, 4.16], [8.19, 6.46, 6.98], [4.02, 0.65, 4.16], [5.75, 5.44, 0.91], [4.0, 4.07, 3.33], [5.56, 8.85, 1.47], [1.03, 9.82, 3.89], [0.52, 1.86, 9.73]], "O": [[4.76, 7.59, 5.63], [1.6, 7.97, 7.43], [9.4, 8.1, 1.69], [2.02, 3.49, 3.38], [8.76, 5.06, 5.55], [7.77, 1.32, 10.58], [0.65, 5.99, 5.66], [3.36, 5.72, 7.39], [4.78, 5.22, 9.69], [6.97, 4.1, 10.3], [10.55, 3.15, 0.58], [0.21, 0.34, 0.47], [9.24, 1.13, 6.11], [8.82, 10.18, 8.29], [4.57, 5.99, 2.52], [1.85, 8.68, 9.91], [3.15, 5.61, 4.62], [3.58, 8.12, 1.3], [9.67, 5.93, 0.06], [0.93, 0.41, 8.31], [9.3, 5.52, 3.11], [9.99, 8.03, 4.24], [3.89, 2.19, 5.68], [10.17, 0.37, 3.16], [5.54, 7.33, 0.09], [7.24, 8.55, 6.74], [7.53, 2.84, 4.97], [9.48, 5.23, 7.91], [2.37, 0.1, 5.26], [4.41, 3.78, 1.26], [1.6, 3.16, 8.5], [5.22, 10.46, 5.69], [4.64, 2.96, 8.56], [9.85, 8.42, 10.01], [9.46, 2.27, 8.69], [0.12, 9.76, 5.86], [7.02, 2.66, 7.81], [1.44, 8.7, 2.3], [7.5, 0.96, 2.51], [7.53, 6.36, 1.43], [1.46, 6.03, 2.62], [7.66, 7.1, 8.93], [9.86, 3.03, 3.42], [9.68, 7.96, 7.1], [2.11, 8.21, 4.8], [7.26, 9.13, 0.09], [7.89, 10.12, 4.84], [3.53, 0.51, 7.76], [6.33, 5.39, 7.23], [2.32, 1.85, 0.26], [4.68, 9.31, 3.46], [4.72, 8.53, 8.31], [7.1, 8.62, 2.84], [6.33, 0.25, 8.33], [1.93, 5.72, 9.9], [5.39, 4.57, 4.81], [6.87, 4.0, 2.34], [7.3, 6.86, 4.64], [2.37, 0.47, 2.83], [0.59, 3.47, 5.92], [4.87, 0.01, 0.89], [4.79, 2.16, 3.18]], "Ti": [[0.51, 7.75, 5.81], [7.93, 1.24, 8.83], [8.93, 9.9, 6.38], [4.43, 5.83, 5.97], [8.66, 7.31, 3.16], [8.45, 7.27, 10.61], [6.04, 4.2, 8.66]], "Y": [[0.89, 2.03, 2.18], [8.87, 10.25, 1.22], [2.59, 10.19, 0.75], [3.11, 3.75, 10.03], [1.08, 5.21, 7.78], [3.41, 9.16, 6.64], [1.87, 1.75, 6.69], [0.76, 7.16, 0.73], [3.6, 7.15, 9.54], [8.83, 4.29, 1.16], [5.97, 1.98, 1.3], [9.03, 3.28, 6.75]]}}, "density": {"method": "The volume that VASP's r²SCAN+rVV10 gave after the learned potential's quench.", "known_error": "It was 4% from the measured density (root mean square) in 45 oxide glasses and dense films.", "g_per_cm3": 7.04}, "thermal_conductivity": {"method": "Calculated by the harmonic theory of Allen and Feldman, in r²SCAN+rVV10 without spin, by our plane-wave PAW DFT code. That relaxed the cell's atoms again at its volume, to 0.003 eV/Å, and found its force constants by perturbation theory, at 500 eV and Γ. They were interpolated to 4×4×4 wavevectors, with the long-ranged forces of the Born charges. A mode's diffusivity sums its couplings to the others by the heat flux, and we gave that sum's delta function a Gaussian's standard deviation of 1.2 meV, which is four spacings of the lower half of the modes. The modes have Bose–Einstein statistics, and the structure is frozen at every temperature. Anharmonicity, the long free paths of sound waves, any electrons' heat and a film's interfaces are left out.", "known_error": "It usually reads low, and it failed its check on films. For about 55 bulk oxide glasses at room temperature, it gave a median 0.8 of the measured value, and 0.65 to 1.1 for eight in ten. About a quarter of those were measured as diffusivities, which we multiplied by our own heat capacities. For 19 oxide and nitride films the median was 0.8 too, but that range was 0.5 to 1.6, and it predicted the changes between one laboratory's films no better than assuming none. In–Zn and In–Ga–Zn oxides read 0.45 to 0.75, and no oxide of Hf or Zr could be checked. Other temperatures are nearly unchecked, and the cold values can be much lower still, as Si₃N₄'s was at 100 K.", "at_300_k_w_per_m_k": 0.884, "along_x_y_and_z_at_300_k_w_per_m_k": [0.858, 0.919, 0.874], "by_temperature_w_per_m_k": {"100 K": 0.423, "150 K": 0.597, "200 K": 0.727, "250 K": 0.819, "300 K": 0.884, "400 K": 0.964, "500 K": 1.01, "600 K": 1.03}}, "dielectric_response": {"method": "Perturbation theory in r²SCAN+rVV10 by our DFT code, on a shifted 2×2×2 mesh, with the ions' part from the harmonic modes at Γ. One soft mode can dominate that part in a cell.", "known_error": "These weren't themselves checked against measurements. In 356 oxide cells both constants were a median 2% above those of a method in VASP, whose static constant erred by about 25% against measured oxides. That one was 1.6 to 1.8 times too high for five of nine films with much La or Zr, and only 0.4 to 0.6 of the four highest measured constants, those of Nb₂O₅, SrTa₂O₆, LaLuO₃ and a bismuth borate.", "electronic_dielectric_constant": 4.44, "static_dielectric_constant": 20.2, "mean_born_charges_e": {"Hf": 4.94, "O": -2.48, "Ti": 4.63, "Y": 3.95}}, "run_times": ["r²SCAN+rVV10 relaxation, perturbation theory with a field and Allen–Feldman sums in our DFT code (96 atoms): 605 s on 16 vCPUs (AMD EPYC)."]}